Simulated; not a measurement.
{"formula": "C10H18CuN2O8", "space_group": "P2_1/c", "property": "orbital make-up of the electronic states", "method": {"name": "r²SCAN+rVV10, with Löwdin's projections of the states", "program": "our DFT code", "known_error": "In our tests on 61 crystals, our DFT code and VASP agreed within 0.05 eV on a centre and 1 point on a share nine times in ten, but another choice of orbitals often changes a share by 10 to 60% of itself, and typically moves a centre by 0.1 eV, or by 0.3 for an early metal's d and 0.7 for a metal's p."}, "notes": ["Our DFT code projects the states on free atoms' orbitals, made orthogonal by Löwdin's method, and our own script averages over energy, so counts and shares are approximate.", "A shell's centre is the mean energy of the middle 80% of its filled states, over all its element's atoms, and its marks are the means around their 10% and 90% points. Its count includes its share of the bonds, so a formally empty shell has one too.", "What a shell has below the lowest energy that is counted, as in the 2s bands of N, O and F, is left out, so its count can be short.", "Energies are from the valence-band top, and states are counted down to −12 eV. A shell may have gaps between its marks, so its centre is a mean and needn't be a level. Weight in a distant band can pull a mark far out, and the centre too.", "The shares of the highest filled and the lowest empty state are means over any states that are degenerate with them. Those within 0.3 eV can differ, since a flatter band nearby can outweigh that state.", "The rest of the states lies in shells that aren't named, such as most elements' outer s, or in no orbital, as between the atoms. Most metals' empty p shells aren't projected on, so their neighbours' counts and shares take in part of that weight.", "The remaining notes are on the crystal's structure and ground state.", "r²SCAN binds monovalent Cu in oxides too weakly against divalent Cu and the metal, by about 0.1 eV for each Cu atom in our test against measurement. So it makes Cu₂O unstable against CuO and Cu, though the real one is stable.", "Without a U, the gap in r²SCAN+rVV10 of a compound with moments on an open d shell can be several times too narrow.", "r²SCAN+rVV10 can choose the wrong magnetic order, or give one to a crystal that really has none."], "structure": {"cell": {"a": 8.417, "b": 7.676, "c": 11.965, "beta": 118.22}, "sites": [["N", "4e", 0.4537, 0.2289, 0.9425], ["H", "4e", 0.077, 0.0053, 0.2283], ["H", "4e", 0.0766, 0.6896, 0.6892], ["H", "4e", 0.2163, 0.103, 0.8362], ["H", "4e", 0.2865, 0.7093, 0.4026], ["H", "4e", 0.366, 0.2057, 0.7482], ["H", "4e", 0.3689, 0.5764, 0.9454], ["H", "4e", 0.3981, 0.6713, 0.6526], ["H", "4e", 0.4578, 0.7129, 0.8679], ["H", "4e", 0.4925, 0.6145, 0.179], ["Cu", "2a", 0, 0, 0], ["C", "4e", 0.0011, 0.5493, 0.0812], ["C", "4e", 0.0138, 0.6251, 0.9729], ["C", "4e", 0.3088, 0.1455, 0.9335], ["C", "4e", 0.4069, 0.7097, 0.936], ["C", "4e", 0.4848, 0.2484, 0.8339], ["O", "4e", 0.0046, 0.6086, 0.1796], ["O", "4e", 0.031, 0.7269, 0.4364], ["O", "4e", 0.117, 0.5711, 0.6802], ["O", "4e", 0.2781, 0.1169, 0.0232]], "relaxed_in": "r²SCAN+rVV10", "starting_structure": "a measured one from the Crystallography Open Database"}, "values": {"filled_shells": {"N 2p": {"electrons_per_atom": 2.9, "centre_eV": -4.8, "lower_mark_eV": -8.2, "upper_mark_eV": -1.0}, "H 1s": {"electrons_per_atom": 0.6, "centre_eV": -6.07, "lower_mark_eV": -9.4, "upper_mark_eV": -2.9}, "Cu 3d": {"electrons_per_atom": 9.2, "centre_eV": -2.08, "lower_mark_eV": -4.8, "upper_mark_eV": -0.6}, "C 2p": {"electrons_per_atom": 2.5, "centre_eV": -5.99, "lower_mark_eV": -9.1, "upper_mark_eV": -3.3}, "O 2p": {"electrons_per_atom": 4.8, "centre_eV": -4.62, "lower_mark_eV": -8.4, "upper_mark_eV": -1.1}}, "shares_within_0.3_eV_of_the_valence_band_top_percent": {"O 2p": 44, "Cu 3d": 41, "C 2p": 8, "H 1s": 2, "N 2p": 1, "the rest": 4}, "shares_within_0.3_eV_of_the_conduction_band_bottom_percent": {"Cu 3d": 66, "O 2p": 26, "C 2p": 3, "the rest": 5}, "shares_of_the_highest_filled_state_percent": {"Cu 3d": 48, "O 2p": 39, "C 2p": 5, "H 1s": 2, "N 2p": 1, "the rest": 4}, "shares_of_the_lowest_empty_state_percent": {"Cu 3d": 69, "O 2p": 23, "C 2p": 1, "the rest": 6}}, "ground_state": {"method": "r²SCAN+rVV10", "program": "our DFT code", "energy_above_hull_meV_per_atom": 211, "magnetic_order": "antiferromagnetic"}, "notes_on_the_results": {"notes": ["The remaining notes are on the crystal's structure and ground state.", "Its volume ends 5% smaller than in the measured structure from which it began. The calculation leaves out thermal and zero-point expansion.", "The spins lie 7.1 Å or more apart and hardly couple, so they would be paramagnetic at all but the lowest temperatures."]}, "run_times": {"this_property": ["Our DFT code, r²SCAN+rVV10 single point with density of states (78 atoms, 36 k-points, 336-point k-mesh for the density of states, spin-polarised): 6.3 min on 16 vCPUs (AMD EPYC)."]}}